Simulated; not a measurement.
{"formula": "FeCoIr", "space_group": "I4mm", "property": "Bader charges", "method": {"name": "r²SCAN, with Bader's analysis of the density", "program": "our DFT code", "known_error": "In our tests on over 100 crystals, our DFT code's and VASP's mean charges of an element differed by 0.01 e in the median, and by about 0.3 e at most, in perchlorates, where our DFT code's match a calculation with all the electrons."}, "notes": ["A Bader charge is not an oxidation state: in a salt it's usually smaller, and in an alloy it also counts how the atoms share the space.", "Our own script averages the atoms' charges, and gives any maximum of the density on a bond between two like atoms of a non-metal or metalloid to those atoms.", "Electrons between the atoms, as in an electride, count as an atom's unless the density has a maximum there.", "The values leave out spin–orbit coupling.", "The remaining notes are on the crystal's structure and ground state.", "r²SCAN puts the magnetic metals Cr, Fe and Co too low in energy beside many of their compounds, so one that has been made can seem unstable, most of all where that element is among its competing phases.", "The magnetic orders were compared without spin–orbit coupling, which is strong on Ir, and can change which is lowest.", "r²SCAN can give a metal moments that are too large, or that the real one lacks, and can choose the wrong order."], "caution": "The crystal's structure or ground state is in some doubt; see the notes after the results.", "structure": {"cell": {"a": 2.9, "c": 9.005}, "sites": [["Fe", "2a", 0, 0, 0], ["Co", "2a", 0, 0, 0.3514], ["Ir", "2a", 0, 0, 0.6723]], "relaxed_in": "r²SCAN", "starting_structure": "a calculated one from the Alexandria database"}, "values": {"mean_charges_e": {"Fe": 0.57, "Co": 0.18, "Ir": -0.76}, "mean_basin_volumes_Å3": {"Fe": 9.9, "Co": 10.7, "Ir": 17.3}}, "ground_state": {"method": "r²SCAN", "program": "our DFT code", "energy_above_hull_meV_per_atom": 39, "magnetic_order": "ferromagnetic"}, "notes_on_the_results": {"notes": ["The remaining notes are on the crystal's structure and ground state.", "The crystal's relaxation moved far from the starting structure.", "The crystal's relaxation began in space group Imm2 with 3 atoms in the primitive cell, and ended within 0.03 Å of the higher symmetry of space group I4mm."]}, "run_times": {"this_property": ["Our DFT code, r²SCAN single point with Bader charges (3 atoms, 6,561 k-points, spin-polarised): 54 s on 4 vCPUs (AMD EPYC)."]}}